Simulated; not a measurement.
{"formula": "AgAl3As2Te2", "space_group": "P-4m2", "property": "barrier to an ion's migration", "of": {"ion": "Ag", "charge": 1, "mechanism": "vacancy", "path": "the easiest"}, "method": {"name": "r²SCAN+rVV10 in a supercell, on paths from nudged elastic bands in the learned potential PET-MAD", "program": "The DFT code, with UPET 0.3.1 and ASE 3.30 for the paths", "known_error": "For vacancies of singly charged cations in eleven crystals in our tests, plain r²SCAN missed measured barriers by 0.1 eV on average, and at worst by 0.3 eV."}, "notes": ["The barrier is the least energy, above the lowest form of one isolated vacancy, at which the hops that were found join into an endless path. The energy to make the vacancy, its binding to other defects, and zero-point motion are left out.", "The supercell has 64 atoms and repeats every 11.7 Å, with the crystal's lattice held. The vacancy is made by removing Ag⁺, against a uniform background charge, so no polaron goes with it.", "The potential's own figures and the size corrections come from structures that the learned potential PET-MAD relaxed and DFT didn't. The potential was trained on r²SCAN, and has no notion of charge.", "Each energy has its own size correction, for the strain between the defect and its periodic copies, which the potential finds in a cell of 256 atoms.", "The search follows a limited number of forms and hops, and can miss a lower path.", "Fixed settings of the search for hops, unless a run says otherwise: BFGS relaxes the defect's forms to 0.015 eV/Å or for 150 steps, whichever comes first. Each hop is first relaxed halfway along, in up to 5 of the roomiest ways past the atoms in between. Only hops that may bear on a barrier, and a few more, get a band, by one of those ways. Another way gets one only if its middle lies below that band's top, so a lower way can be missed. A band starts with 5 to 9 images between its ends, and has springs of 1 eV/Å² and the improved tangent. FIRE moves it to 0.3 eV/Å or for 25 steps, and then, with its top image climbing and looser limits for the others, to 0.04 eV/Å or for 80 steps. A band that passes a resting place is split there. A top image that hasn't settled is then moved on its own, by BFGS. A hop is given up if its ends relax to other places, if over 0.12 eV/Å is left on its top image, or if an atom jumps over 2.2 Å between images. In a larger cell BFGS relaxes each form and saddle to 0.01 eV/Å or for 110 steps, with a saddle kept from moving along its unstable mode, or along its band if none is found. It counts as lost there if its fastest atom's distance to one of its 4 nearest neighbours changes by over 0.3 Å. Any band still running 120 minutes into the search is stopped, and so is any relaxation at 180 minutes.", "Fixed settings of the denser bands in PET-MAD: up to 12 hops that still have no saddle, and may decide the easiest path or the barrier that was asked for, get such bands from two starts, and keep the lower. Those have 7 to 35 images between their ends, whatever number the run has set, and springs of 5 eV/Å². FIRE moves them whole for up to 250 steps, and only then do their top images climb, by BFGS. They are given up 220 minutes into the search, and in this potential the search's other two limits on time are 180 minutes longer than usual.", "Fixed settings of DFT's correction of a hop: it takes up to 10 quasi-Newton steps, which start from the potential's force constants and move no atom over 0.2 Å. They end once the next is predicted to change the energy by under 0.02 eV, or 0.06 after the last that is allowed, and that change is added. A saddle whose first forces reach 0.15 eV/Å (rms) is also tested by a step off it, if any step is left.", "The values leave out spin–orbit coupling.", "The remaining notes are on the crystal's structure and ground state.", "r²SCAN+rVV10 puts Cu's and Ag's filled d levels too high, so such a compound's gap is typically 0.6 to 1.1 eV too narrow, and can close."], "structure": {"cell": {"a": 4.123, "c": 12.369}, "sites": [["Ag", "1a", 0, 0, 0], ["Al", "1d", 0, 0, 0.5], ["Al", "2f", 0.5, 0.5, 0.2775], ["As", "2g", 0, 0.5, 0.3886], ["Te", "2g", 0, 0.5, 0.8522]], "relaxed_in": "r²SCAN+rVV10", "starting_structure": "a calculated one, made by putting other elements into a structure from the Materials Project or the Crystallography Open Database and relaxing it with the learned potential PET-OMat"}, "values": {"barrier_eV": 0.39, "path_crosses_the_crystal": "in the ab plane", "hops_calculated_in_DFT": [{"between": "two Ag sites", "length_Å": 4.12, "direction": "along a", "saddle_above_the_lowest_form_eV": 0.39}], "neighbours_of_the_moving_ion": {"at_the_limiting_saddle": "5 Te at 2.74 to 3.01 Å and 2 Al at 3.29 to 3.39 Å", "nearest_other_atom_there": "As at 3.95 Å", "nearest_Te_there_had_they_not_moved": "2.67 to 3.12 Å", "nearest_Te_when_it_is_on_its_lattice_site": "4 at 2.76 Å"}, "size_correction_in_the_barrier_eV": -0.02, "by_the_learned_potential_alone": {"barrier_eV": 0.45, "energies_along_the_limiting_hop_without_size_correction_eV": [0.0, 0.13, 0.37, 0.47, 0.47, 0.47, 0.37, 0.15, 0.0], "limiting_hop_bows_by_Å": 0.9}}, "ground_state": {"method": "r²SCAN+rVV10", "program": "dft", "energy_above_hull_meV_per_atom": 32, "magnetic_order": "none"}, "notes_on_the_results": {"notes": ["For the vacancy, DFT's energy is that of a structure which the potential relaxed and DFT didn't, since DFT's forces on it were already small.", "On the potential's vacancy and saddle, r²SCAN+rVV10 found forces of 0.06 eV/Å (rms). Relaxing the saddle in r²SCAN+rVV10 moved atoms by up to 0.07 Å. That took 1 step for the saddle.", "Of 2 candidate hops, the potential has a finished band for 1. Those with no finished band include one of 5.83 Å along ⟨110⟩, whose roughly relaxed middle lies at 0.92 eV.", "No barrier is given for all three directions, since Ag's sites don't join up in all three directions by hops of up to 6.3 Å, the longest that the search follows.", "In the supercell the potential has 0.47 eV for the saddle that limits its own easiest path, and on the same structures, with no atom moved, a second potential, PET-OMat, has 0.38 eV."]}, "run_times": {"this_property": ["The learned potential PET-MAD, relaxations and nudged elastic bands for a vacancy's hops, then single points of the smaller cell in PET-OMat (63 atoms, at least 1 path, minima and saddles relaxed again with 255 atoms): 89 s on 16 vCPUs (AMD EPYC).", "The learned potential PET-MAD, finite-difference Hessian to precondition DFT's steps, 2 runs (63 atoms): 57 to 58 s each on 4 vCPUs (AMD EPYC).", "r²SCAN+rVV10 single point, 3 runs (63 atoms, 1 k-point, charged cell): 32 to 41 s each on 4 vCPUs (AMD EPYC), summing to 1.8 min.", "Together these used 38 vCPU-minutes."]}}